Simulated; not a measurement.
{"formula": "LaRuPd2Al4", "space_group": "R-3m", "property": "Mössbauer parameters", "of": {"nucleus": "99Ru"}, "method": {"name": "r²SCAN", "program": "dft", "known_error": "In our tests its isomer shifts missed 11 measured ones by 0.06 mm/s on average, of a range of 1.9."}, "notes": ["The parameters are for atoms at rest. Velocities are for the γ ray of 89.4 keV. The coupling is eQVzz, for the excited level's tabulated quadrupole moment Q of +231 mb (Stone, IAEA, INDC(NDS)-0833, 2021).", "The isomer shift is against Ru metal, from the density at the nucleus by a straight line that is fitted to the measured shifts of 11 sites. Four of those are complex ions, which we calculated in salts of our own choice. We haven't compared this nucleus's calculated couplings with measured ones."], "caution": "Some of these results are doubtful; see the notes after them.", "structure": {"cell": {"a": 4.229, "c": 27.716}, "sites": [["La", "3a", 0, 0, 0], ["Ru", "3b", 0, 0, 0.5], ["Pd", "6c", 0, 0, 0.2311], ["Al", "6c", 0, 0, 0.1363], ["Al", "6c", 0, 0, 0.4094]], "relaxed_in": "r²SCAN", "starting_structure": "a calculated one from the Alexandria database"}, "values": {"sites": {"Ru": {"isomer_shift_mm_per_s": -0.43, "quadrupole_coupling_mm_per_s": 0.03}}}, "ground_state": {"method": "r²SCAN", "program": "dft", "energy_above_hull_meV_per_atom": 69, "magnetic_order": "none"}, "notes_on_the_results": {"notes": ["At Ru, a coarser mesh of k-points changes the quadrupole coupling by 0.01 mm/s.", "So its gradient, in 10²¹ V/m², isn't given as a value: Vzz = +0.44 along c (towards a neighbouring Al) and η = 0.", "By Löwdin's projections, Ru's d orbitals hold 7.74 electrons, and dxy + dx²−y² − (dxz + dyz)/2 − dz² is +0.08, with z along the axis of Vzz. These counts move charge from anions to cations, so they compare only between sites with like neighbours, and to about 0.03 electron. A positive imbalance makes Vzz more positive, but uneven p orbitals, which aren't counted, often outweigh it."]}, "run_times": {"this_property": ["r²SCAN single point with electric field gradients (8 atoms, 3,267 k-points): 7 s on 16 vCPUs (AMD EPYC).", "r²SCAN single point with electric field gradients (8 atoms, 1,350 k-points): 17 s on 4 vCPUs (AMD EPYC).", "r²SCAN single point (8 atoms, 722 k-points): 19 s on 4 vCPUs (AMD EPYC).", "Together these used 4.3 vCPU-minutes."]}}